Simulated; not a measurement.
{"material": "amorphous Co₆₀Fe₂₉Nb₁₁", "nominal_atomic_percent": {"Co": 60.0, "Fe": 29.0, "Nb": 11.0}, "how_its_cells_were_made": "The learned potential PET-OMat-S 1.0 cooled 4 melts of about 100 atoms (starting temperature 1800 to 2000 K) at 14 to 46 K/ps, with its pressure corrected to DFT's, to 45% of their starting temperature, and then to 300 K in a few ps. VASP, in r²SCAN at one k-point, with collinear spin from a ferromagnetic start, then relaxed each glass's atoms and volume at 0 K. So fast a quench leaves more disorder than a real glass has, and the composition may really crystallise or unmix.", "cell": "Number 3 of 4. One cell's values scatter about the glass's.", "atoms_in_the_cell": {"Co": 59, "Fe": 29, "Nb": 11}, "structure": {"method": "A learned potential's quench, relaxed in r²SCAN by VASP.", "cubic_cell_side_angstrom": 10.589, "positions_angstrom": {"Co": [[6.06, 4.33, 6.79], [8.74, 2.14, 9.99], [0.31, 4.28, 4.97], [8.01, 8.38, 5.11], [1.25, 6.77, 4.82], [2.23, 9.52, 1.77], [10.44, 5.46, 3.02], [2.69, 0.99, 0.55], [8.37, 3.73, 5.95], [7.85, 3.83, 8.33], [1.64, 6.64, 7.31], [3.25, 7.17, 1.32], [6.71, 1.41, 0.53], [8.88, 8.78, 7.63], [9.95, 4.15, 9.29], [8.82, 5.82, 4.86], [3.81, 5.01, 7.91], [2.99, 2.88, 9.46], [8.46, 5.74, 10.04], [3.19, 7.95, 3.72], [6.61, 2.88, 2.52], [2.18, 4.81, 6.14], [10.17, 9.36, 5.67], [9.92, 0.22, 8.76], [2.41, 1.28, 3.13], [8.82, 0.11, 0.73], [3.65, 2.82, 6.86], [7.09, 7.02, 0.74], [4.74, 0.86, 9.99], [0.6, 0.41, 6.86], [7.18, 6.86, 3.36], [3.32, 8.2, 7.96], [5.08, 0.7, 7.22], [7.71, 1.83, 4.41], [1.6, 4.56, 8.65], [4.24, 9.4, 6.18], [2.89, 9.12, 10.04], [2.67, 0.85, 5.64], [4.44, 3.79, 3.01], [9.48, 2.24, 7.62], [10.34, 9.18, 1.86], [8.06, 8.65, 2.2], [4.73, 6.21, 3.64], [6.26, 6.46, 5.54], [6.99, 2.02, 6.73], [8.76, 1.96, 2.07], [0.8, 8.79, 8.36], [6.07, 5.37, 9.43], [9.78, 7.72, 3.73], [3.59, 6.88, 5.81], [0.78, 10.26, 10.46], [9.67, 3.87, 1.04], [10.2, 4.79, 7.08], [4.34, 4.65, 5.33], [7.26, 3.76, 0.23], [6.47, 10.55, 5.24], [1.23, 7.34, 2.54], [2.73, 3.2, 1.51], [4.53, 1.38, 2.13]], "Fe": [[0.32, 0.86, 1.99], [8.57, 0.27, 6.29], [6.61, 4.47, 4.25], [7.97, 5.08, 2.12], [2.49, 6.7, 9.49], [3.83, 4.98, 10.36], [1.26, 2.72, 7.14], [5.07, 9.45, 8.81], [1.02, 7.89, 0.27], [9.06, 10.35, 3.63], [6.66, 9.44, 0.31], [7.01, 7.87, 9.1], [9.6, 6.79, 1.32], [5.59, 8.43, 4.56], [0.71, 3.23, 2.62], [4.97, 3.11, 0.64], [2.42, 3.06, 4.59], [9.01, 3.61, 3.65], [1.96, 8.85, 6.16], [4.9, 7.41, 10.31], [10.15, 7.2, 6.35], [4.43, 9.79, 1.09], [6.61, 8.92, 6.93], [5.25, 6.88, 7.67], [4.04, 10.18, 3.76], [2.48, 5.24, 3.32], [5.55, 5.39, 1.58], [10.48, 6.58, 8.95], [5.45, 8.01, 2.18]], "Nb": [[7.94, 6.23, 7.41], [10.48, 1.72, 4.78], [5.0, 1.99, 4.81], [5.48, 2.85, 8.7], [1.19, 9.73, 3.94], [2.73, 0.5, 8.27], [0.68, 2.19, 10.16], [9.18, 8.61, 10.1], [6.59, 0.1, 2.74], [7.38, 0.31, 8.75], [1.19, 5.18, 0.65]]}}, "density": {"method": "The volume that VASP's r²SCAN gave after the learned potential's quench.", "known_error": "Against 31 measured amorphous metals it was 3% high on average, and its root-mean-square error in a change was 9%.", "g_per_cm3": 8.56}}